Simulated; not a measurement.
{"formula": "Ba2SrO3", "space_group": "Immm", "property": "electric field gradients and quadrupole couplings", "method": {"name": "r²SCAN", "program": "dft", "known_error": "In our tests on 74 crystals, 83 quadrupole couplings of various elements lay typically 10% from the measured ones, and within 25% four times in five, though small ones can be far off."}, "notes": ["The gradients are for atoms at rest. Vzz is the tensor's principal value of largest size. A coupling is the size of eQVzz/h, for the isotope's tabulated quadrupole moment Q (Stone, IAEA, INDC(NDS)-0833, 2021). A site's number counts its element's sites in the structure's order.", "The remaining notes are on the crystal's structure and ground state.", "The gap in r²SCAN is typically 20 to 30% too narrow, by our tests."], "caution": "Some of these results are doubtful; see the notes after them.", "values": {"sites": {"Ba": {"Vzz_1e21_V_per_m2": 4.61, "asymmetry": 0.38, "isotope": "137Ba", "quadrupole_coupling_size_MHz": 26.3, "highest_NQR_line_MHz": 13.5}, "Sr": {"Vzz_1e21_V_per_m2": -4.2, "asymmetry": 0.95, "isotope": "87Sr", "quadrupole_coupling_size_MHz": 31.0, "highest_NQR_line_MHz": 4.77}, "O1": {"Vzz_1e21_V_per_m2": 2.28, "asymmetry": 0.34, "Vzz_axis": "along b (towards a neighbouring Sr)", "isotope": "17O", "quadrupole_coupling_size_MHz": 1.41, "highest_NQR_line_MHz": 0.415}, "O2": {"Vzz_1e21_V_per_m2": -1.19, "asymmetry": 0.55, "Vzz_axis": "along b (towards a neighbouring Ba)", "isotope": "17O", "quadrupole_coupling_size_MHz": 0.736, "highest_NQR_line_MHz": 0.21}}}, "structure": {"cell": {"a": 3.813, "b": 5.417, "c": 11.556}, "sites": [["Ba", "4i", 0, 0, 0.3346], ["Sr", "2a", 0, 0, 0], ["O", "2d", 0.5, 0, 0.5], ["O", "4j", 0.5, 0, 0.154]], "relaxed_in": "r²SCAN", "starting_structure": "a calculated one from the Alexandria database"}, "ground_state": {"method": "r²SCAN", "program": "dft", "energy_above_hull_meV_per_atom": 21, "magnetic_order": "none"}, "notes_on_the_results": {"notes": ["By Löwdin's projections, O1's p orbital along the axis of Vzz holds 1.65 electrons, and the two across it 1.67 each on average; O2's p orbital along the axis of Vzz holds 1.67 electrons, and the two across it 1.66 each on average. These counts move charge from anions to cations, so they compare only between sites with like neighbours, and to about 0.03 electron. In our tests an imbalance of under 0.2 electron followed the gradient poorly.", "Where the asymmetry is near 1, Vzz's sign and axis say little."]}, "run_times": {"this_property": ["r²SCAN single point with electric field gradients (6 atoms, 320 k-points): 6 s on 4 vCPUs (AMD EPYC).", "r²SCAN single point (6 atoms, 320 k-points): 9 s on 4 vCPUs (AMD EPYC).", "Together these used 60 vCPU-seconds."]}}